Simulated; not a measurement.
{"property": "core-level binding energies and their shifts (XPS)", "surface": "amorphous Ta₂O₅ with 4.7 OH per nm²", "species": "What this step leaves on the surface.", "step": "Co-reactant's ligand exchange, on amorphous Ta₂O₅ with 4.7 OH per nm²: first AlMe₂(OiPr) monomer binds at O–H and loses Me as CH₄; and in this step H₂O replaces the grafted group's Me with OH, releasing CH₄", "equation": "O–AlMe(OiPr)* + H₂O → O–Al(OH)(OiPr)* + CH₄", "notation": "A star marks what is bound to the surface. The atoms before a grafted atom count the surface's hydrogens that its ligands have taken, and it may be bonded to more. Me is methyl and OiPr is isopropoxo.", "molecules": ["AlMe₂(OiPr), isopropoxodimethylaluminium (DMAI)", "H₂O, water", "CH₄, methane"], "structure_from": "r²SCAN+rVV10 in our DFT code relaxed it, after a search with a learned potential. In that functional the step's energy is -1.46 eV, where a negative one is downhill. That doesn't show that the step occurs, and the product may have lower forms.", "series": ["Core levels after a step on several surfaces: first AlMe₂(OiPr) monomer binds at X–H and loses Me as CH₄; and in this step H₂O replaces the grafted group's Me with OH, releasing CH₄, changing the surface", "Core levels after a step on amorphous Ta₂O₅ with 4.7 OH per nm²: first a precursor of Al binds at O–H and loses Me as CH₄; and in this step H₂O replaces the grafted group's Me with OH, releasing CH₄, changing the rest of the precursor"], "slab": "The slab was cut from a glass that the learned potential PET-MAD-S 1.6 quenched from the melt, and that r²SCAN+rVV10 relaxed to zero stress. Its lower part is held, and carries three split water molecules. That potential placed the water, and annealed the slab, and r²SCAN+rVV10 then chose among several forms. Here its cell has 68 O, 24 Ta, 19 H, Al and 3 C in all, on 1.27 nm², which makes 0.79 of the added species per nm². This is one patch of 1.3 nm² of one glass, whose sites differ from each other and from other patches'. The clean face is metastable, as a rearranged form of a slab of 102 atoms lies about 1.0 eV lower in r²SCAN+rVV10.", "definition": "A binding energy is the energy that takes one electron out of that atom's core shell, with the other electrons relaxed and the nuclei held, as in the main line of an X-ray photoelectron spectrum (XPS). It counts from the clean face's vacuum level, with the substrate's own lines held where they are on the clean face, as spectra are aligned in practice. A measured spectrum counts from the sample's Fermi level, and so lies several eV lower, so it's the distances between the lines here, the substrate's included, that compare with one. A shift is this line less the other, so that a positive one is a higher binding energy. Its initial-state part is the change in the depth of the shell's Kohn–Sham level without a hole, and its final-state part is the rest, which is negative where the hole is better screened. Satellites, multiplets and vibrations are left out.", "method": "Plane-wave PAW DFT in VASP 6.6.1, in r²SCAN, HSE06 and PBEsol, all on that one structure, with a cutoff of 450 eV, real-space projectors, Gaussian smearing of 0.05 eV, the Γ point, and the Coulomb kernel cut off across the vacuum. The PAW files are O, Ta_pv, H, Al_GW and C. Each energy is the difference of two self-consistent total energies, with and without the hole (ΔSCF). The hole is spherical and has no spin, and the rest of the core is frozen. The runs have no spin. The electron leaves the slab. Our own classical correction turns the thin slab, with a hole in every cell, into a thick solid with one hole. It treats the hole as a charge in a layered dielectric (after Komsa and Pasquarello, Phys. Rev. Lett. 110, 095505, 2013), whose permittivity is the slab's own answer to a field in r²SCAN. With a hole the bands' fillings are held, with few or no empty bands, so VASP's warnings of too few bands and of their order are expected. The energy is minimised until a step gains under 3 meV, or for at most 16 steps (twice, if those still gain over 30), in PBEsol from the ground state's orbitals, and then in each other functional from the last one's. That aims at the state which grows out of the ground state, though where the hole pulls an empty level down, electrons can drift into it. Charges are Bader's, from critic2, and count the hole's own. They're only a rough guide to a shift, since a hole makes its atom's basin swell, and the border between two atoms of one element moves easily. So a species' gain of Bader electrons overstates what the hole draws from the slab, most of all where its atom is bonded to the surface. A bond here is a distance within about 0.4 Å of the sum of two covalent radii. For H that is 0.3 Å, so a line's fragment may be named without an H that bridges to the surface.", "scale": "The calculation gives only differences, so each functional is made to match one measured line of each element, which no shift depends on: Al 2p3/2 at 72.7 eV from the Fermi level in aluminium (as given by Preobrajenski et al., 2021), with HSE06 made to match r²SCAN on AlCl3 gas instead; O 1s at 539.9 eV in H2O gas (as given by Ozaki et al., 2016); C 1s at 290.84 eV in CH4 gas (as given by Wang and Chong, 2025); Ta 4f7/2 at 21.6 eV from the Fermi level in tantalum (as given by the X-Ray Data Booklet), with HSE06 made to match r²SCAN on TaCl5 gas instead. ", "known_errors": "Our lab check was on OH, water and small molecules on oxides, half of them on TiO₂. r²SCAN missed 14 measured shifts between two lines of one element in one sample by 0.30 eV on average, or 11% of their mean size (HSE06 by 0.31 eV and PBEsol by 0.29 eV), and by 1.1 at most, and had the right sign in 14 of the 14 of 0.2 eV or more. It missed 4 distances between lines of unlike elements by 0.34 eV on average, or 0.16% (HSE06 by 0.26 eV and PBEsol by 0.53 eV), and by 0.5 at most. That met our own marks. It had no case like this one, with such a species on this sort of substrate, so these values' errors may be larger. The scale of Al and Ta is set in a metallic crystal, and carries over to other materials less well. On such scales r²SCAN's binding energies of gases were off from measurements by -0.1 to +0.1 eV for Sn, -1.2 to -0.3 eV for Ti, -1.1 to -0.3 eV for Cr, +0.3 to +0.4 eV for Fe and +0.2 to +0.9 eV for Co (at most 0.3%), and no other element was tested. A distance between such a line and another element's has that error too, and shifts between like compounds should be surer. On the molecules by which we chose the PAW files, r²SCAN's shifts differed on average from those of all-electron PySCF, whose whole core relaxes, by 0.15 eV for Al (6%; 6 molecules; 0.09 eV in the final-state part alone), 0.03 eV for O (2%; 8 molecules; 0.05 eV in the final-state part alone), 0.05 eV for C (1%; 10 molecules; 0.03 eV in the final-state part alone) and 0.19 eV for Ta (6%; 3 molecules; 0.07 eV in the final-state part alone). In tests on a few insulators and semiconductors, a line moved by 0.03 eV on average and 0.16 at most with the holes twice as far apart, at the same coverage (21 holes, in PBEsol); by 0.03 eV on average and 0.10 at most with a thicker slab (9 holes, in PBEsol); by 0.01 eV on average and 0.08 at most with a finer k-mesh (15 holes, in PBEsol); by 0.03 eV on average and 0.13 at most with a cutoff of 600 eV and exact projectors (9 holes, in r²SCAN). Between our thin slabs of one compound, the distance of the substrate's own lines from each other varies by up to about 0.4 eV (0.7 in SrTiO₃). No shift of a surface species from a free molecule was checked against measurements, and such a one also has the error of the face's vacuum level. The lines are for this coverage, and include the field of the species in the other cells. In three PBEsol tests outside metals, a quarter of the coverage moved a line by 0.14 to 0.37 eV, or 14 to 27% of the species' change to the vacuum level. A line also depends on its structure: bonds 0.02 Å shorter moved one molecule's Hf 4f by 0.22 eV.", "substrate": {"about": "Its own lines are of a hole on one atom near the clean slab's middle, which is only 6 Å under its outermost atoms, moved by their initial-state shifts to the mean of that element's atoms there.", "binding_energy_eV": {"Ta 4f7/2": {"r²SCAN": 31.09, "HSE06": 31.19, "PBEsol": 30.48}, "O 1s": {"r²SCAN": 535.23, "HSE06": 535.32, "PBEsol": 535.34}}, "standard_deviation_of_those_atoms'_levels_in_r²SCAN_eV": {"Ta": 0.24, "O": 0.39}, "electronic_permittivity_in_the_slab's_middle_in_r²SCAN": 4.7, "change_of_the_vacuum_level_from_the_clean_face's_in_r²SCAN_eV": 0.59}, "lines": [{"line": "Al 2p3/2", "atom": "Al1", "which_is": "Al in C3H8AlO2, bonded to 2 O, and to 2 O of the surface", "atoms_like_it_with_itself": 1, "bond_lengths_ang": {"O": [1.72, 1.73], "surface O": [1.82, 1.82]}, "height_over_the_clean_face's_outermost_heavy_atom_ang": -0.3, "binding_energy_eV": {"r²SCAN": 78.56, "HSE06": 78.56, "PBEsol": 78.37}, "shifts": [{"from": "free AlMe2(OiPr)'s Al bonded to O and 2 C", "eV": {"r²SCAN": -0.87, "HSE06": -0.87, "PBEsol": -1.0}, "initial-state_part_in_r²SCAN_eV": 0.09, "final-state_part_in_r²SCAN_eV": -0.96}], "in_r²SCAN": {"bader_charge_without_and_with_the_hole_e": [2.48, 2.94], "species'_gain_of_bader_electrons_with_the_hole": 0.27, "correction_for_the_hole's_images_already_included_eV": 2.71}}, {"line": "O 1s", "atom": "O2", "which_is": "O in C3H8AlO2, bonded to H and Al", "atoms_like_it_with_itself": 1, "bond_lengths_ang": {"H": [0.96], "Al": [1.72]}, "height_over_the_clean_face's_outermost_heavy_atom_ang": -0.1, "binding_energy_eV": {"r²SCAN": 535.87, "HSE06": 535.85, "PBEsol": 535.85}, "shifts": [{"from": "the substrate's own line", "eV": {"r²SCAN": 0.64, "HSE06": 0.54, "PBEsol": 0.51}, "initial-state_part_in_r²SCAN_eV": -1.19, "final-state_part_in_r²SCAN_eV": 1.83}, {"from": "free H2O's O bonded to 2 H", "eV": {"r²SCAN": -4.03, "HSE06": -4.05, "PBEsol": -4.05}, "initial-state_part_in_r²SCAN_eV": -1.42, "final-state_part_in_r²SCAN_eV": -2.61}], "in_r²SCAN": {"bader_charge_without_and_with_the_hole_e": [-1.45, -0.87], "species'_gain_of_bader_electrons_with_the_hole": 0.12, "correction_for_the_hole's_images_already_included_eV": 2.68}}, {"line": "C 1s", "atom": "C3", "which_is": "C in C3H8AlO2, bonded to H, O and 2 C", "atoms_like_it_with_itself": 1, "bond_lengths_ang": {"H": [1.1], "O": [1.43], "C": [1.52, 1.52]}, "height_over_the_clean_face's_outermost_heavy_atom_ang": 1.7, "binding_energy_eV": {"r²SCAN": 290.76, "HSE06": 290.82, "PBEsol": 290.79}, "shifts": [{"from": "free AlMe2(OiPr)'s C bonded to H, O and 2 C", "eV": {"r²SCAN": -1.13, "HSE06": -1.12, "PBEsol": -1.15}, "initial-state_part_in_r²SCAN_eV": -0.32, "final-state_part_in_r²SCAN_eV": -0.81}], "in_r²SCAN": {"bader_charge_without_and_with_the_hole_e": [0.57, -0.56], "species'_gain_of_bader_electrons_with_the_hole": 0.08, "correction_for_the_hole's_images_already_included_eV": 3.04}}, {"line": "O 1s", "atom": "O4", "which_is": "O in C3H8AlO2, bonded to C and Al", "atoms_like_it_with_itself": 1, "bond_lengths_ang": {"C": [1.43], "Al": [1.73]}, "hydrogen_bonds": ["accepted from O, 1.64 Å from the H"], "height_over_the_clean_face's_outermost_heavy_atom_ang": 1.2, "binding_energy_eV": {"r²SCAN": 535.72, "HSE06": 535.7, "PBEsol": 535.85}, "shifts": [{"from": "the substrate's own line", "eV": {"r²SCAN": 0.49, "HSE06": 0.39, "PBEsol": 0.51}, "initial-state_part_in_r²SCAN_eV": -0.92, "final-state_part_in_r²SCAN_eV": 1.41}, {"from": "free AlMe2(OiPr)'s O bonded to C and Al", "eV": {"r²SCAN": -1.08, "HSE06": -1.04, "PBEsol": -1.07}, "initial-state_part_in_r²SCAN_eV": -0.16, "final-state_part_in_r²SCAN_eV": -0.92}], "in_r²SCAN": {"bader_charge_without_and_with_the_hole_e": [-1.36, -0.77], "species'_gain_of_bader_electrons_with_the_hole": 0.14, "correction_for_the_hole's_images_already_included_eV": 2.93}}, {"line": "C 1s", "atom": "C5", "which_is": "C in C3H8AlO2, bonded to 3 H and C", "atoms_like_it_with_itself": 2, "bond_lengths_ang": {"H": [1.09, 1.09, 1.09], "C": [1.52]}, "height_over_the_clean_face's_outermost_heavy_atom_ang": 3.2, "binding_energy_eV": {"r²SCAN": 289.18, "HSE06": 289.2, "PBEsol": 289.19}, "shifts": [{"from": "free AlMe2(OiPr)'s C bonded to 3 H and C", "eV": {"r²SCAN": -1.12, "HSE06": -1.1, "PBEsol": -1.14}, "initial-state_part_in_r²SCAN_eV": -0.45, "final-state_part_in_r²SCAN_eV": -0.67}], "in_r²SCAN": {"bader_charge_without_and_with_the_hole_e": [0.01, -1.1], "species'_gain_of_bader_electrons_with_the_hole": 0.06, "range_of_the_like_atoms'_initial-state_shifts_from_this_one_eV": [0.0, 0.07], "correction_for_the_hole's_images_already_included_eV": 3.23}}, {"line": "O 1s", "atom": "O6", "which_is": "surface O bonded to H and Ta, and to Al of the species", "atoms_like_it_with_itself": 1, "bond_lengths_ang": {"H": [0.97], "Ta": [2.15], "species Al": [1.82]}, "height_over_the_clean_face's_outermost_heavy_atom_ang": -1.0, "binding_energy_eV": {"r²SCAN": 537.03, "HSE06": 537.06, "PBEsol": 536.99}, "shifts": [{"from": "the substrate's own line", "eV": {"r²SCAN": 1.8, "HSE06": 1.74, "PBEsol": 1.65}, "initial-state_part_in_r²SCAN_eV": 0.4, "final-state_part_in_r²SCAN_eV": 1.4}], "in_r²SCAN": {"bader_charge_without_and_with_the_hole_e": [-1.44, null], "correction_for_the_hole's_images_already_included_eV": 2.57}}, {"line": "O 1s", "atom": "O7", "which_is": "surface O bonded to 2 Ta, and to Al of the species", "atoms_like_it_with_itself": 1, "bond_lengths_ang": {"Ta": [2.01, 2.11], "species Al": [1.82]}, "height_over_the_clean_face's_outermost_heavy_atom_ang": -1.7, "binding_energy_eV": {"r²SCAN": 535.39, "HSE06": 535.44, "PBEsol": 535.44}, "shifts": [{"from": "the substrate's own line", "eV": {"r²SCAN": 0.16, "HSE06": 0.12, "PBEsol": 0.1}, "initial-state_part_in_r²SCAN_eV": -0.27, "final-state_part_in_r²SCAN_eV": 0.43}], "in_r²SCAN": {"bader_charge_without_and_with_the_hole_e": [-1.38, -0.83], "correction_for_the_hole's_images_already_included_eV": 2.48}}], "agreement_of_the_functionals": {"shifts_whose_sign_they_agree_on": 9, "shifts_whose_sign_they_disagree_on": 0, "their_mean_span": "0.08 eV, or 6% of the shifts' mean size"}, "clean_face's_top_atoms'_binding_energies_in_r²SCAN_eV": ["O bonded to H and Ta, 1.2 Å deep: 535.55", "O bonded to H and Ta, 0.3 Å deep: 537.35", "O bonded to H and 2 Ta, 1.8 Å deep: 536.95", "O bonded to 2 Ta, 3.0 Å deep: 535.31", "O bonded to 3 Ta, 2.8 Å deep: 535.59"], "structure": {"about": "In Å, with z along the outward normal. The atoms with lines are numbered, and the rest of the species and the slab's nearest atoms follow.", "cell_ang": [[11.128, 0.0, 0.0], [-0.443, 11.412, 0.0], [0.0, 0.0, 26.0]], "atoms": ["Al1 0.00 0.00 0.00", "O2 1.52 -0.78 0.14", "C3 -1.74 1.03 1.98", "O4 -0.43 0.87 1.43", "C5 -1.60 1.49 3.42", "O6 -1.47 -0.80 -0.71", "O7 -0.04 1.08 -1.46", "C -2.57 2.00 1.15", "H -3.57 2.09 1.56", "H -2.65 1.66 0.12", "H -2.10 2.99 1.15", "H -2.24 0.05 1.97", "H -1.00 0.78 3.99", "H -1.10 2.46 3.45", "H -2.57 1.58 3.90", "H 1.96 -0.97 -0.69", "H -1.79 -1.71 -0.70", "H 0.19 2.30 0.93", "Ta -1.24 0.02 -2.69", "Ta 0.68 3.06 -1.56", "O 0.38 -1.34 -2.54", "O 3.32 -0.16 -2.72", "O 0.53 3.00 0.30", "H 2.87 1.49 -0.75", "O -2.34 -1.41 -3.21", "O -2.48 1.43 -2.75", "O -1.02 3.58 -2.21", "O 1.30 2.59 -3.42", "O 2.61 2.07 -1.47", "O 2.99 -2.94 -2.56", "H 2.99 -3.55 0.36", "O -0.48 0.41 -4.38", "O -2.95 -3.48 -1.89", "Ta 1.18 -2.68 -3.42", "Ta 2.84 1.54 -3.49"]}, "run_times": ["the ground state of a slab in VASP, in PBEsol and then r²SCAN and then HSE06, with its answer to a field (115 atoms): 3,032 s on 16 vCPUs (Intel Xeon).", "a core hole of a slab in VASP, in PBEsol and then r²SCAN and then HSE06, 7 runs (115 atoms): 1,014 to 1,371 s each on 16 vCPUs (AMD EPYC, Intel Xeon)."]}